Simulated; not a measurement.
{"formula": "Pd8Zn2S", "space_group": "Immm", "property": "Bader charges", "method": {"name": "r²SCAN, with Bader's analysis of the density", "program": "our DFT code", "known_error": "In our tests on over 100 crystals, our DFT code's and VASP's mean charges of an element differed by 0.01 e in the median, and by about 0.3 e at most, in perchlorates, where our DFT code's match a calculation with all the electrons."}, "notes": ["Sites are numbered by element in the order of the structure's list, and are given only where an element's atoms differ by 0.05 e or more.", "A Bader charge is not an oxidation state: in a salt it's usually smaller, and in an alloy it also counts how the atoms share the space.", "Our own script averages the atoms' charges, and gives any maximum of the density on a bond between two like atoms of a non-metal or metalloid to those atoms.", "Electrons between the atoms, as in an electride, count as an atom's unless the density has a maximum there."], "values": {"mean_charges_e": {"Pd": -0.1, "Zn": 0.55, "S": -0.33}, "charges_of_unlike_sites_e": {"Pd1": -0.02, "Pd2": -0.19, "Pd3": -0.09}, "mean_basin_volumes_Å3": {"Pd": 15.9, "Zn": 11.3, "S": 13.2}}, "structure": {"cell": {"a": 4.436, "b": 5.583, "c": 13.188}, "sites": [["Pd", "4g", 0, 0.2561, 0], ["Pd", "4i", 0, 0, 0.1877], ["Pd", "8l", 0, 0.2422, 0.3637], ["Zn", "4j", 0.5, 0, 0.315], ["S", "2b", 0, 0.5, 0.5]], "relaxed_in": "r²SCAN", "starting_structure": "a calculated one from the Alexandria database"}, "ground_state": {"method": "r²SCAN", "program": "our DFT code", "energy_above_hull_meV_per_atom": 51, "magnetic_order": "none"}, "run_times": {"this_property": ["Our DFT code, r²SCAN single point with Bader charges (11 atoms, 540 k-points): 34 s on 4 vCPUs (AMD EPYC)."]}}